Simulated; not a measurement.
{"formula": "LuNiSi3", "space_group": "Cmmm", "property": "the elastic constants, and the bulk, shear and Young's moduli, in a hybrid", "method": {"name": "small strains in a hybrid, starting from the crystal as relaxed in r²SCANh", "program": "dft", "run_in": "r²SCANh", "as_run": ["The DFT code strained the relaxed crystal in r²SCANh. Its stresses are corrected for a coarse k-mesh by runs of r²SCAN. r²SCAN has next to no gap there, so a second coarse mesh checks that correction. With unscreened exchange a metal's shear constants may be further off."], "in_general": "The crystal is strained slightly along each independent direction, in the hybrid that relaxed it and its own magnetic order. Each cell's atoms are relaxed on a coarse k-mesh, and r²SCAN's change of stress on a fine one corrects for that, except in a magnetic or correlated insulator, or where a strain nearly closes r²SCAN's gap. The moduli are Hill's means at 0 K. The DFT code relaxes the crystal and each strained cell's atoms, and gives the stresses. Our own scripts combine them and fit the constants.", "caveats": ["Those differ slightly, which adds to the error of any difference between the runs, and can by itself fail a check."]}, "caution": "Some of these results are doubtful; see the notes after them.", "structure": {"cell": {"a": 3.874, "b": 20.708, "c": 3.878}, "sites": [["Lu", "4i", 0, 0.1691, 0], ["Ni", "4j", 0, 0.389, 0.5], ["Si", "4i", 0, 0.4434, 0], ["Si", "4j", 0, 0.0568, 0.5], ["Si", "4j", 0, 0.282, 0.5]], "relaxed_in": "r²SCANh", "starting_structure": "a calculated one, made by putting other elements into a structure from the Materials Project or the Crystallography Open Database and relaxing it with the learned potential PET-OMat"}, "values": {"bulk_modulus_in_GPa": 137, "shear_modulus_in_GPa": 97, "Young's_modulus_in_GPa": 236}, "notes_on_the_results": {"notes": ["The DFT code strained the relaxed crystal in r²SCANh. Its stresses are corrected for a coarse k-mesh by runs of r²SCAN. r²SCAN has next to no gap there, so a second coarse mesh checks that correction. With unscreened exchange a metal's shear constants may be further off.", "Elastic constants in GPa (atoms relaxed under strains of about 2%, x along a and y in the plane of a and b): C₁₁ = 268, C₁₂ = 82.9, C₁₃ = 53.1, C₂₂ = 338, C₂₃ = 66.2, C₃₃ = 238, C₄₄ = 89.4, C₅₅ = 81.9, C₆₆ = 106.", "A polycrystal, by Hill's mean: bulk modulus 137 GPa, shear modulus 97.3 GPa, Young's modulus 236 GPa, Poisson's ratio 0.21.", "A strain moves atoms by up to 0.06 Å, so a constant may depend on the strain's size.", "With 216 k-points on the coarse mesh in place of 100, the bulk and shear moduli are 137 and 97.3 GPa, and single strains' stiffnesses move by up to 3%.", "Held at r²SCANh's lattice and not its own, and with its atoms relaxed, r²SCAN gives a bulk modulus of 136 GPa and a shear modulus of 94.0 GPa."], "on_the_method": {"caveats": ["With 216 k-points on the coarse mesh in place of 100, the bulk and shear moduli are 137 and 97.3 GPa, and single strains' stiffnesses move by up to 3%."]}}, "run_times": {"this_calculation": ["r²SCAN relaxation in a fixed cell for the elastic constants, 7 runs (10 atoms, 15×15×15 k-mesh): from 1.7 min (5 steps) to 6.3 min (8 steps) on 16 vCPUs (AMD EPYC), summing to 30 min.", "r²SCANh relaxation in a fixed cell for the elastic constants, 6 runs (10 atoms, 100 k-points): from 4.3 min (6 steps) to 9.8 min (5 steps) on 16 vCPUs, summing to 36 min.", "r²SCAN single point for the elastic constants, 12 runs (10 atoms): from 10 s (100 k-points) to 25 s (216 k-points) on 4 vCPUs (Intel Xeon), summing to 3.8 min.", "r²SCAN single point for the elastic constants, 6 runs (10 atoms, 15×15×15 k-mesh): 34 to 99 s each on 16 vCPUs, summing to 5.8 min.", "r²SCANh single point for the elastic constants, 6 runs (10 atoms, 216 k-points): 2.2 to 5.5 min each on 16 vCPUs, summing to 24 min.", "Together these used 26 vCPU-hours."]}}